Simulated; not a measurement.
{"formula": "Cs2CuF6", "space_group": "I4/mmm", "property": "phonon spectrum", "method": {"name": "harmonic phonons by finite displacements in r²SCAN", "program": "Our DFT code for the forces and phonopy 4.13 for the interpolation, with our own scripts for the force constants and sums", "known_error": "In our tests of r²SCAN, 11 of 136 crystals with a measured structure had an imaginary mode, and in 7 crystals whose lowest mode was at 20i to 73i cm⁻¹, VASP's lay within 9 cm⁻¹ of it."}, "notes": ["The LO–TO splitting is from Born charges and ε∞ found by perturbation theory in our DFT code with PBEsol+U, on the crystal as relaxed in PBEsol+U, with a U of 7 eV on Cu, so the longitudinal modes and the highest frequency are less sure than the rest.", "The optical frequencies at Γ are without the shift of the longitudinal modes.", "The zone's boundary is listed only where a wave doubles the cell.", "A negative frequency is an imaginary one.", "Wavevectors q are in the reciprocal axes of the conventional cell.", "The remaining notes are on the crystal's structure and ground state.", "r²SCAN can choose the wrong magnetic order, or give one to a crystal that really has none."], "caution": "Some of these results are doubtful; see the notes after them.", "values": {"has_imaginary_modes": true, "most_imaginary_frequency_cm-1": -16, "most_imaginary_at": "q = (2/5, 0, 0)", "highest_frequency_cm-1": 669, "optical_frequencies_at_gamma_cm-1": [63, 63, 69, 85, 87, 88, 88, 90, 90, 99, 212, 219, 219, 256, 272, 272, 293, 315, 315, 462, 526, 526, 543, 658], "highest_longitudinal_frequency_at_gamma_cm-1": 669, "frequencies_at_zone_boundary_cm-1": {"q = (1/2, 0, 1/2)": [32, 33, 39, 58, 65, 75, 86, 86, 87, 90, 96, 104, 127, 214, 220, 223, 259, 273, 281, 295, 315, 319, 462, 523, 536, 542, 661], "q = (1/2, 1/2, 0)": [46, 47, 49, 51, 53, 60, 85, 88, 88, 94, 94, 105, 185, 214, 220, 225, 256, 272, 283, 294, 316, 320, 462, 526, 536, 542, 658], "q = (0, 0, 1)": [47, 48, 48, 51, 51, 53, 85, 85, 86, 91, 94, 94, 103, 216, 221, 221, 272, 272, 272, 302, 316, 316, 464, 526, 526, 541, 664]}, "dispersion_cm-1": {"(ζ, 0, 0)": {"ζ = 0": [0, 0, 0, 63, 63, 69, 85, 87, 88, 90, 90, 99, 118, 212, 219, 222, 256, 273, 273, 293, 315, 317, 462, 526, 541, 543, 658], "ζ = 1/3*": [-19, 27, 45, 58, 61, 70, 82, 86, 90, 94, 103, 107, 124, 213, 220, 223, 258, 273, 277, 293, 316, 319, 462, 524, 539, 545, 658], "ζ = 1/2*": [-15, 40, 54, 57, 61, 70, 83, 86, 91, 95, 97, 105, 130, 214, 220, 223, 262, 273, 278, 295, 316, 319, 463, 524, 536, 544, 659], "ζ = 1": [47, 48, 48, 51, 51, 53, 85, 85, 86, 91, 94, 94, 103, 216, 221, 221, 272, 272, 272, 302, 316, 316, 464, 526, 526, 541, 664]}, "(ζ, ζ, 0)": {"ζ = 0": [0, 0, 0, 63, 63, 69, 85, 87, 88, 90, 90, 99, 118, 212, 219, 222, 256, 273, 273, 293, 315, 317, 462, 526, 541, 543, 658], "ζ = 1/4*": [26, 27, 36, 58, 59, 64, 85, 88, 92, 93, 94, 103, 150, 213, 220, 224, 256, 273, 278, 293, 316, 319, 462, 526, 537, 544, 658], "ζ = 1/2": [46, 47, 49, 51, 53, 60, 85, 88, 88, 94, 94, 105, 185, 214, 220, 225, 256, 272, 283, 294, 316, 320, 462, 526, 536, 542, 658]}, "(0, 0, ζ)": {"ζ = 0": [0, 0, 0, 63, 63, 69, 85, 88, 88, 90, 90, 99, 119, 212, 219, 219, 256, 273, 273, 298, 315, 315, 462, 526, 526, 543, 669], "ζ = 1/2*": [25, 25, 50, 60, 60, 62, 63, 85, 85, 92, 92, 101, 109, 214, 220, 220, 264, 273, 273, 301, 316, 316, 462, 525, 525, 543, 666], "ζ = 1": [47, 48, 48, 51, 51, 53, 85, 85, 86, 91, 94, 94, 103, 216, 221, 221, 272, 272, 272, 302, 316, 316, 464, 526, 526, 541, 664]}}, "density_of_states": {"bin_width_cm-1": 40, "percent_of_modes": [6, 16, 23, 2, 1, 11, 10, 12, 0, 0, 0, 4, 0, 11, 0, 0, 4], "percent_imaginary": 0.3}, "mean_frequency_cm-1": null, "zero_point_energy_meV_per_atom": null, "vibrational_entropy_J_per_K_mol_atoms": null, "isochoric_heat_capacity_J_per_K_mol_atoms": null}, "structure": {"cell": {"a": 6.425, "c": 8.615}, "sites": [["Cs", "4d", 0, 0.5, 0.25], ["Cu", "2a", 0, 0, 0], ["F", "4e", 0, 0, 0.2038], ["F", "8h", 0.2047, 0.2047, 0]], "relaxed_in": "r²SCAN", "starting_structure": "a measured one from the Crystallography Open Database"}, "ground_state": {"method": "r²SCAN", "program": "our DFT code", "energy_above_hull_meV_per_atom": 0, "magnetic_order": "ferromagnetic", "kind_of_order_is_decided_in_this_method": false}, "notes_on_the_results": {"notes": ["The force constants are from frozen waves at 4 distinct wavevectors, on a superlattice that is at least 12 Å across. One more wave was calculated, where the interpolation was imaginary.", "There are imaginary modes at 1 of the 5 wavevectors that were calculated. The lowest calculated mode is 16i cm⁻¹ at q = (2/5, 0, 0). It has 63% of its kinetic energy on Cs, 26% on F and 11% on Cu, and moves the atoms mostly perpendicular to c. So the crystal would probably distort at 0 K, unless zero-point motion prevents it. Heat can make such a structure stable, which harmonic phonons can't show.", "The sums over the modes don't count as values, since they need every mode to be real. With every imaginary mode, which is 0.3% of all, taken as a real one of the same size, the sums over the zone give a mean frequency of 226 cm⁻¹, a zero-point energy of 42.0 meV per atom, and at 298 K an entropy of 33.7 and a heat capacity of 21.8 J/(K·mol of atoms). The lowest gap in the spectrum runs from 185 to 212 cm⁻¹.", "The forces are those of its calculated ferromagnetic order at 0 K.", "The dispersion's lines are in the reciprocal axes of the conventional cell, and run from Γ up to the wave that doubles the primitive cell. A point with * is interpolated, which is least sure for the lowest branches, and can make a real mode imaginary. At ζ = 0 the longitudinal modes have their shift for that direction. A mode with * that lies below the lowest calculated one may be the interpolation's own error. Here the interpolation may well make the lowest modes too soft.", "The remaining notes are on the crystal's structure and ground state.", "The crystal's relaxation began in space group Fm-3m with 9 atoms in the primitive cell, and didn't keep that symmetry.", "Learned potentials relaxed some other structures of this formula and put them higher, and DFT didn't calculate them, so one may still be lower.", "The magnetic order is undecided, since the lowest states are too close to rank with confidence.", "Without a U, the gap in r²SCAN of a compound with moments on an open d shell can be several times too narrow."]}, "run_times": {"this_property": ["Our DFT code, r²SCAN single point (9 atoms, 8×8×8 k-mesh, spin-polarised): 32 s on 4 vCPUs (AMD EPYC).", "Our DFT code, r²SCAN single point, 31 runs (spin-polarised): from 35 s (9 atoms, 8×8×8 k-mesh) to 3.0 min (45 atoms, 64 k-points) on 16 vCPUs (AMD EPYC), summing to 39 min.", "Our DFT code, PBEsol+U single point, 14 runs (9 atoms, spin-polarised): from 5 s (3×3×3 k-mesh, light settings) to 14 s (192 k-points) on 4 vCPUs (AMD EPYC), summing to 2.1 min.", "Our DFT code, PBEsol+U search for the lowest filling of the orbitals, 2 runs (9 atoms, 16 k-points, spin-polarised, light settings): 5 to 11 s each on 4 vCPUs (AMD EPYC).", "Our DFT code, PBEsol+U relaxation (9 atoms, 5×5×5 k-mesh, spin-polarised, 6 steps): 16 s on 4 vCPUs (AMD EPYC).", "Our DFT code, PBEsol+U single point with band energies, 3 runs (9 atoms, 192 k-points, spin-polarised): from 10 s (bands at 19 k-points) to 26 s (bands at 94 k-points) on 4 vCPUs (AMD EPYC), summing to 47 s.", "Our DFT code, PBEsol+U DFPT permittivity and Born charges with their ground state (9 atoms, 192 k-points, further k-points of its own for the field's response, spin-polarised): 20 s on 16 vCPUs (AMD EPYC).", "phonopy, phonon spectrum and thermal properties from given force constants (9 atoms): 3 s on 4 vCPUs (AMD EPYC).", "phonopy, phonon density of states from given force constants (9 atoms): 3 s on 4 vCPUs (AMD EPYC).", "phonopy, phonon dispersion from given force constants (9 atoms): 2 s on 4 vCPUs (AMD EPYC).", "Together these used 11 vCPU-hours."]}}